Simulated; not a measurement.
{"material": "amorphous SiO₂/largely crystalline HfO₂ with an oxide layer of 75% Ac and 25% Pm", "family": "dipole layers between amorphous silica and largely crystalline hafnia", "design": {"dopant": "Ac", "codopant": "Pm", "share": 25}, "added_cations_1e14_per_cm2": {"Ac": 5.44, "Pm": 1.81}, "method": "Learned potentials made this structure. NEP89 quenched the two films, and PET-MAD relaxed them, and then, with every mass set to 25 u, melted the middle of the stack at 5000 K, held it at 3200 K for 4.5 ps, cooled it to 1400 K in 9 ps and then to 100 K, and relaxed it. r²SCAN in our DFT code at 500 eV (PAW, Γ point, dipole correction) then relaxed it for up to 12 steps, towards 0.12 eV/Å. Atoms tagged 0 stayed where the potentials put them, and those tagged 2 moved as one body. The undoped stacks' and crystalline oxides' values were calculated beforehand in our DFT code, with the same PAW files. A threshold shift is the vacuum step of a blank, which is the same stack with a layer of HfO₂, less this stack's. The learned potential is poor for open 4f shells, so it melted La in place of Pm, and only the DFT relaxation tells the two apart. There Pm is trivalent, with its 4f electrons held in the core, so their levels are left out of the gap.", "check_against_measurements": "This method missed its check: for six elements, differences between mean shifts were 0.32 V off, where 0.25 was allowed and predicting no change gives 0.44. That supports a large change's direction, and not its size. The other quantities are unchecked. No measured shift was compared for Ac. No measured shift was compared for Pm.", "limits": "There is no silicon channel, gate metal or fixed charge, and the layer was put at the interface by hand. The potentials have no explicit long-range electrostatics. PET-MAD's energies favour large dipoles more than r²SCAN's do, so it probably exaggerates differences between layers. The slab's free faces can set its gap. The melt's height is fixed by an assumed volume for each oxide, which the added thickness mostly repeats.", "note": "This is one small glass. Its step scatters from glass to glass by 0.6 to 1.2 V, depending on the layer, so only the mean of many is a prediction. A state's shares are as our DFT code divides it among the atoms, and another division would give other shares.", "caution": "Some of these results are doubtful; see the notes after them.", "zero_of_the_shifts": "The blank only adds HfO₂ to HfO₂, which should shift nothing, yet its vacuum step lies 0.26 ± 0.05 V from that of the stack with no layer, for an unknown cause. So the zero of these shifts is unsure by about that much, and those from the blank were mostly more negative than the measured ones.", "threshold_shift_of_all_cells_V": {"mean": -0.536, "standard_error": 0.059, "cells": 127, "mean_from_the_stack_with_no_layer": -0.267}, "r2SCAN": {"vacuum_step_hafnia_less_silica_eV": -0.819, "slab_gap_eV": 4.063, "highest_filled_state_shares": {"O": 0.96, "Si": 0.0, "Hf": 0.04, "Ac": 0.0, "Pm": 0.0}, "lowest_empty_state_shares": {"O": 0.59, "Si": 0.07, "Hf": 0.18, "Ac": 0.11, "Pm": 0.04}, "threshold_shift_V": -0.841, "largest_force_left_eV_per_angstrom": 0.537, "dopants": {"Ac": {"effective_coordination_number": 6.59, "oxygen_bond_angstrom": 2.594, "share_of_its_oxygens_on_Si": 0.62, "share_of_its_oxygens_on_Hf": 0.48}, "Pm": {"effective_coordination_number": 4.96, "oxygen_bond_angstrom": 2.3, "share_of_its_oxygens_on_Si": 0.82, "share_of_its_oxygens_on_Hf": 0.27}}, "Si_O_Si_bridges": 38, "oxygens_on_one_Si": 20, "O_O_bonds": 0}, "structure_from_the_learned_potentials": {"cell_angstrom": [10.5, 10.5, 30.0], "elements": "O O O O O O Si O O O O Si O Si O O O O O O Si Si O O O Si O O Si Si O O Si O O O Si Si O O O Si O Si O Si O O O O O Si Si Si O O Si Si O Si O Si O Si O O O Si O O O Si O Hf Hf O O Hf O Hf Hf O O Hf O O Hf O O O O O Hf Hf Hf O O O O O O Hf O Hf O O O Hf O Hf O Hf Hf Hf O O Hf O O O O O O Hf O O O O O O O O Hf O O O Hf Hf O O Hf Hf O O O Ac Ac O O Ac Ac O O Ac O O O Pm O Pm O O Ac O", "tags": "01110010100100101010101110010100001011001011010001100111001001001101110112221122112222222111111122212222122211122111112121111222112112212122211111111111111111111111", "positions_angstrom": [[5.513, 0.102, 5.724], [7.97, 1.613, 11.598], [7.73, 5.328, 11.632], [2.989, 7.58, 13.634], [1.048, 9.253, 6.487], [4.401, 6.578, 8.612], [0.458, 4.148, 12.552], [0.268, 1.223, 5.682], [5.782, 0.436, 15.645], [9.171, 1.807, 7.669], [7.974, 6.078, 5.554], [4.293, 0.319, 16.334], [6.774, 4.021, 6.533], [9.333, 6.546, 8.296], [5.609, 1.434, 12.632], [2.059, 8.61, 8.801], [7.108, 9.839, 12.77], [5.366, 3.629, 8.614], [9.45, 6.479, 9.936], [2.837, 3.448, 9.174], [5.104, 7.654, 9.562], [8.251, 4.642, 6.333], [1.296, 3.71, 13.854], [0.896, 9.03, 14.186], [5.107, 4.524, 11.758], [6.03, 10.327, 8.738], [4.247, 4.987, 6.57], [6.188, 0.25, 10.298], [10.263, 1.562, 8.821], [2.536, 9.002, 10.254], [8.074, 7.434, 7.741], [4.642, 2.486, 6.315], [9.298, 1.867, 6.048], [9.106, 3.44, 5.611], [9.94, 2.984, 12.118], [2.879, 0.58, 6.223], [6.76, 0.601, 11.839], [4.28, 4.688, 17.223], [4.71, 0.629, 8.197], [7.489, 8.835, 5.628], [2.9, 10.143, 12.972], [4.408, 0.924, 6.607], [1.592, 8.48, 11.489], [2.348, 0.753, 11.859], [7.22, 0.104, 7.684], [6.166, 5.734, 11.805], [5.75, 8.758, 8.5], [9.016, 5.047, 7.722], [2.831, 7.26, 6.666], [1.5, 4.41, 11.272], [0.806, 0.858, 12.215], [1.318, 0.357, 6.603], [1.547, 7.996, 7.393], [1.509, 3.67, 9.882], [8.846, 7.69, 12.316], [0.175, 3.114, 9.275], [7.268, 7.373, 6.308], [4.265, 6.544, 6.99], [2.675, 0.127, 10.402], [5.257, 3.793, 7.002], [1.049, 0.831, 8.14], [1.999, 8.7, 13.06], [5.643, 7.14, 6.348], [7.098, 10.354, 6.072], [3.033, 2.164, 12.04], [4.03, 8.436, 10.521], [0.276, 7.023, 7.676], [9.642, 1.378, 11.873], [10.166, 5.554, 12.504], [9.859, 0.888, 10.229], [8.124, 0.929, 5.41], [9.048, 6.316, 11.546], [5.956, 2.026, 19.786], [0.467, 1.968, 24.159], [0.468, 7.223, 24.157], [5.72, 3.121, 24.58], [9.045, 9.966, 20.926], [7.088, 3.172, 18.518], [9.221, 8.373, 24.582], [9.218, 9.808, 23.053], [9.059, 8.766, 19.296], [8.616, 2.095, 19.492], [2.212, 8.371, 24.583], [7.467, 7.224, 24.162], [7.467, 0.719, 22.572], [3.967, 0.719, 22.57], [2.218, 4.557, 23.06], [5.718, 8.372, 24.59], [9.218, 5.93, 24.531], [5.669, 4.743, 20.94], [7.812, 10.26, 18.572], [2.269, 7.129, 20.534], [6.504, 5.82, 15.184], [1.758, 8.738, 19.395], [7.447, 0.694, 20.501], [2.965, 4.054, 16.444], [7.471, 3.445, 22.766], [3.967, 5.97, 22.575], [0.47, 5.962, 22.578], [6.654, 7.879, 15.399], [0.469, 3.436, 22.768], [3.967, 7.221, 24.162], [5.714, 0.681, 24.527], [2.216, 9.806, 23.052], [0.423, 4.833, 18.549], [0.467, 8.686, 22.759], [2.22, 5.929, 24.532], [5.719, 4.562, 23.056], [6.082, 3.939, 14.581], [4.131, 0.87, 20.04], [9.333, 0.759, 13.437], [5.717, 9.809, 23.058], [9.221, 4.559, 23.059], [7.299, 5.903, 20.485], [0.038, 7.367, 19.328], [9.198, 5.103, 20.93], [1.882, 3.448, 18.184], [5.722, 10.106, 20.726], [2.215, 3.118, 24.588], [8.298, 5.408, 15.837], [3.968, 3.444, 22.771], [5.329, 6.84, 19.527], [2.181, 4.594, 20.878], [3.908, 5.842, 20.464], [2.911, 8.163, 17.997], [9.216, 0.678, 24.526], [3.968, 8.692, 22.773], [0.467, 0.712, 22.574], [0.182, 9.96, 18.582], [0.17, 6.915, 16.174], [7.466, 5.971, 22.578], [8.058, 2.382, 16.991], [9.394, 6.04, 17.38], [9.218, 3.12, 24.585], [5.716, 5.93, 24.53], [4.424, 0.254, 17.996], [7.468, 1.975, 24.155], [0.578, 5.741, 20.483], [7.467, 8.693, 22.771], [2.216, 0.676, 24.524], [3.966, 1.971, 24.156], [9.49, 1.049, 17.851], [2.683, 10.034, 20.543], [0.622, 2.165, 17.263], [4.78, 6.012, 16.373], [7.419, 1.891, 14.736], [3.881, 3.384, 13.933], [9.429, 0.263, 15.994], [2.857, 2.242, 19.342], [5.878, 8.484, 17.99], [5.161, 8.88, 13.759], [3.84, 9.315, 15.825], [3.48, 4.986, 18.604], [0.901, 1.149, 14.89], [5.992, 6.454, 13.287], [6.012, 6.922, 10.667], [8.378, 7.706, 17.614], [4.754, 2.632, 10.322], [5.503, 3.681, 17.358], [2.335, 7.326, 15.987], [3.312, 1.41, 15.625], [7.626, 7.768, 20.181], [8.965, 8.675, 14.4], [7.783, 5.044, 18.666]]}, "structure_after_r2SCAN": {"cell_angstrom": [10.5, 10.5, 30.0], "elements": "O O O O O O Si O O O O Si O Si O O O O O O Si Si O O O Si O O Si Si O O Si O O O Si Si O O O Si O Si O Si O O O O O Si Si Si O O Si Si O Si O Si O Si O O O Si O O O Si O Hf Hf O O Hf O Hf Hf O O Hf O O Hf O O O O O Hf Hf Hf O O O O O O Hf O Hf O O O Hf O Hf O Hf Hf Hf O O Hf O O O O O O Hf O O O O O O O O Hf O O O Hf Hf O O Hf Hf O O O Ac Ac O O Ac Ac O O Ac O O O Pm O Pm O O Ac O", "tags": "01110010100100101010101110010100001011001011010001100111001001001101110112221122112222222111111122212222122211122111112121111222112112212122211111111111111111111111", "positions_angstrom": [[5.513, 0.102, 5.724], [7.835, 1.756, 11.518], [7.672, 5.44, 11.677], [2.766, 7.79, 13.487], [1.048, 9.253, 6.487], [4.401, 6.578, 8.612], [0.267, 4.286, 12.423], [0.268, 1.223, 5.682], [5.612, 0.613, 15.531], [9.171, 1.807, 7.669], [7.974, 6.078, 5.554], [4.067, 0.74, 16.022], [6.774, 4.021, 6.533], [9.333, 6.546, 8.296], [5.465, 1.456, 12.435], [2.059, 8.61, 8.801], [7.063, 9.994, 12.808], [5.366, 3.629, 8.614], [9.382, 6.548, 9.924], [2.837, 3.448, 9.174], [5.05, 7.7, 9.554], [8.251, 4.642, 6.333], [1.005, 3.783, 13.759], [0.712, 9.273, 14.072], [5.072, 4.622, 11.61], [6.03, 10.327, 8.738], [4.247, 4.987, 6.57], [6.184, 0.241, 10.262], [10.263, 1.562, 8.821], [2.501, 9.143, 10.213], [8.074, 7.434, 7.741], [4.642, 2.486, 6.315], [9.298, 1.867, 6.048], [9.106, 3.44, 5.611], [9.713, 3.216, 11.872], [2.879, 0.58, 6.223], [6.702, 0.661, 11.77], [3.846, 5.211, 16.905], [4.71, 0.629, 8.197], [7.489, 8.835, 5.628], [2.722, 10.351, 12.863], [4.408, 0.924, 6.607], [1.432, 8.697, 11.362], [2.298, 0.984, 11.736], [7.22, 0.104, 7.684], [6.109, 5.848, 11.781], [5.75, 8.758, 8.5], [9.016, 5.047, 7.722], [2.831, 7.26, 6.666], [1.432, 4.511, 11.233], [0.761, 1.235, 12.007], [1.318, 0.357, 6.603], [1.547, 7.996, 7.393], [1.526, 3.674, 9.901], [8.725, 7.848, 12.28], [0.209, 3.089, 9.282], [7.268, 7.373, 6.308], [4.265, 6.544, 6.99], [2.683, 0.269, 10.321], [5.257, 3.793, 7.002], [1.049, 0.831, 8.14], [1.793, 8.936, 12.933], [5.643, 7.14, 6.348], [7.098, 10.354, 6.072], [3.019, 2.385, 11.898], [3.976, 8.512, 10.507], [0.276, 7.023, 7.676], [9.533, 1.567, 11.749], [10.117, 5.745, 12.442], [9.711, 0.906, 10.173], [8.124, 0.929, 5.41], [8.956, 6.475, 11.534], [5.642, 2.568, 19.384], [0.162, 2.571, 23.844], [0.163, 7.826, 23.842], [5.415, 3.724, 24.265], [8.735, 10.533, 20.63], [6.835, 3.759, 18.25], [8.916, 8.976, 24.267], [8.913, 10.411, 22.738], [8.809, 9.349, 18.972], [8.312, 2.714, 19.257], [1.907, 8.974, 24.268], [7.162, 7.827, 23.847], [7.162, 1.322, 22.257], [3.662, 1.322, 22.255], [1.913, 5.16, 22.745], [5.413, 8.975, 24.274], [8.913, 6.533, 24.216], [5.359, 5.3, 20.632], [7.539, 10.842, 18.312], [1.968, 7.682, 20.286], [6.166, 5.986, 15.179], [1.475, 9.277, 19.13], [7.154, 1.271, 20.188], [2.693, 4.193, 16.358], [7.166, 4.048, 22.451], [3.662, 6.573, 22.26], [0.166, 6.564, 22.262], [6.172, 8.049, 15.431], [0.164, 4.039, 22.453], [3.662, 7.824, 23.846], [5.41, 1.284, 24.212], [1.911, 10.409, 22.737], [0.091, 5.358, 18.312], [0.162, 9.288, 22.444], [1.915, 6.531, 24.217], [5.414, 5.164, 22.741], [5.85, 4.134, 14.446], [3.846, 1.37, 19.714], [9.306, 0.984, 13.292], [5.412, 10.412, 22.743], [8.916, 5.162, 22.744], [6.967, 6.502, 20.172], [-0.252, 7.919, 19.068], [8.885, 5.688, 20.654], [1.557, 3.938, 18.058], [5.438, 10.686, 20.47], [1.91, 3.721, 24.273], [8.07, 5.914, 15.623], [3.663, 4.047, 22.456], [5.046, 7.377, 19.238], [1.871, 5.141, 20.558], [3.6, 6.416, 20.142], [2.644, 8.69, 17.776], [8.911, 1.281, 24.211], [3.663, 9.295, 22.458], [0.162, 1.315, 22.259], [-0.073, 10.526, 18.338], [-0.007, 7.284, 15.949], [7.161, 6.574, 22.263], [7.73, 2.917, 16.737], [9.162, 6.546, 17.163], [8.913, 3.723, 24.27], [5.411, 6.533, 24.215], [4.077, 0.764, 17.698], [7.163, 2.578, 23.84], [0.268, 6.301, 20.192], [7.162, 9.296, 22.456], [1.911, 1.279, 24.209], [3.662, 2.574, 23.841], [9.204, 1.636, 17.592], [2.384, 10.571, 20.289], [0.367, 2.659, 17.091], [3.999, 6.336, 15.729], [7.239, 2.12, 14.456], [3.575, 3.952, 13.729], [9.128, 0.734, 15.835], [2.602, 2.797, 19.201], [5.674, 9.069, 17.686], [4.966, 9.072, 13.613], [3.451, 9.796, 15.543], [3.092, 5.627, 18.276], [0.789, 1.392, 14.742], [5.791, 6.59, 13.218], [6.001, 7.026, 10.638], [8.262, 8.334, 17.224], [4.76, 2.693, 10.355], [5.368, 4.715, 17.08], [2.119, 7.864, 15.771], [3.274, 1.889, 15.221], [7.327, 8.345, 19.777], [8.776, 8.836, 14.433], [7.551, 5.63, 18.415]]}, "notes_on_the_results": {"known_limit": "Where our DFT code holds a lanthanide's 4f shell in the core, it uses pslibrary's PAW files with an added f projector. That projector was set by agreement with VASP, so a repeat in VASP isn't wholly independent. "}, "run_times": ["melt and quench of 2 cells with the learned potential PET-MAD, 64 runs (164 atoms): 2,032 to 6,404 s each on 4 vCPUs (AMD EPYC, Intel Xeon).", "r²SCAN relaxation in our DFT code, 127 runs (164 atoms): 385 to 2,608 s each on 16 vCPUs (AMD EPYC, Intel Xeon).", "HSE06 single point in our DFT code, 4 runs (164 atoms): 927 to 1,540 s each on 16 vCPUs (AMD EPYC)."]}